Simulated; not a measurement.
{"formula": "ErPtAs", "space_group": "P6_3/mmc", "property": "Bader charges", "method": {"name": "r²SCAN, with Bader's analysis of the density", "program": "our DFT code", "known_error": "In our tests on ten compounds of lanthanides with 4f in the core, our DFT code's charge on the lanthanide was 0.03 to 0.08 e higher than VASP's, and no other element's differed by more."}, "notes": ["A Bader charge is not an oxidation state: in a salt it's usually smaller, and in an alloy it also counts how the atoms share the space.", "Our own script averages the atoms' charges, and gives any maximum of the density on a bond between two like atoms of a non-metal or metalloid to those atoms.", "Electrons between the atoms, as in an electride, count as an atom's unless the density has a maximum there.", "The values leave out spin–orbit coupling.", "The remaining notes are on the crystal's structure and ground state.", "Er is calculated as trivalent, with its 4f electrons held in the core, so their moment and levels are left out. Its PAW file is pslibrary's, regenerated with an added f projector that was set by agreement with VASP.", "The ground state's values with spin–orbit coupling are our DFT code's without it, plus the changes that VASP finds in r²SCAN, since our DFT code can't add it with our PAW files that hold 4f electrons in the core."], "caution": "The crystal's structure or ground state is in some doubt; see the notes after the results.", "structure": {"cell": {"a": 4.25, "c": 15.052}, "sites": [["Er", "2a", 0, 0, 0], ["Er", "2b", 0, 0, 0.25], ["Pt", "4f", "1/3", "2/3", 0.1369], ["As", "4f", "1/3", "2/3", 0.6154]], "relaxed_in": "r²SCAN", "starting_structure": "a calculated one from the Materials Project"}, "values": {"mean_charges_e": {"Er": 1.79, "Pt": -1.16, "As": -0.63}, "mean_basin_volumes_Å3": {"Er": 15.0, "Pt": 23.2, "As": 20.6}}, "ground_state": {"method": "r²SCAN", "program": "our DFT code", "energy_above_hull_meV_per_atom": 14, "magnetic_order_without_4f_moments": "none"}, "notes_on_the_results": {"notes": ["The remaining notes are on the crystal's structure and ground state.", "Learned potentials relaxed some other structures of this formula and put them higher, and DFT didn't calculate them, so one may still be lower."]}, "run_times": {"this_property": ["Our DFT code, r²SCAN single point with Bader charges (12 atoms, 576 k-points): 43 s on 4 vCPUs (AMD EPYC)."]}}